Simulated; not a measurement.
{"formula": "Nb2AlC", "space_group": "P6_3/mmc", "property": "surface energy and work function", "of": {"face": "(1 0 -1 0)", "termination": "half a plane of C, with Nb2Al at 0.90 Å beneath it as cut"}, "method": {"name": "r²SCAN on a slab", "program": "dft", "known_error": "In our r²SCAN tests, work functions were 0.2 eV too low on average and up to 0.7 (37 faces of 16 crystals), and five elements' mean surface energies within 21% of measurement; compounds' are untested."}, "notes": ["The surface stress is rough: in our test on one face of a metal, it went from 0.8 to 1.9 N/m with the mesh and the thickness.", "The cut leaves half of one plane on each side, and a face that ends in a whole plane can have very different values.", "The cut breaks 23.1 Nb–Nb (3.07 to 3.10 Å), 13.9 Nb–C (2.18 Å), 9.2 Al–Al (3.10 Å) and 9.2 Nb–Al (2.87 Å) bonds per nm², for the two new faces together.", "The slab is bare and stoichiometric. A learned potential (PET-OMat) chose its cut and starting positions, from which r²SCAN relaxed it. A reconstruction may have been missed, and no other thickness was tried."], "values": {"surface_energy_J_per_m2": 2.7, "work_function_eV": 4.55, "tensile_surface_stress_averaged_over_directions_N_per_m": 0.8, "outer_atoms_move_out_from_slab_middle_A": {"C": -0.14}}, "structure": {"cell": {"a": 3.104, "c": 13.956}, "sites": [["Nb", "4f", "1/3", "2/3", 0.5894], ["Al", "2c", "1/3", "2/3", 0.25], ["C", "2a", 0, 0, 0]], "relaxed_in": "r²SCAN", "starting_structure": "a calculated one from the Materials Project", "slab": {"atoms": 64, "thickness_A": 10.8, "surface_cell": {"a": 6.21, "b": 13.96, "gamma": 90.0}}}, "ground_state": {"method": "r²SCAN", "program": "dft", "energy_above_hull_meV_per_atom": 1, "magnetic_order": "none"}, "notes_on_the_results": {"notes": ["Another cut of this face gives 2.85 J/m², as the mean of its two sides."]}, "run_times": {"this_property": ["The learned potential PET-OMat, first guess at the structure, which DFT may not use (8 atoms): 9 s on 4 vCPUs (AMD EPYC).", "The learned potential PET-OMat, screening and relaxations of candidate slabs, 3 runs (at most 112 atoms): from 49 s (1 face) to 3.7 min (13 faces) on 16 vCPUs, summing to 5.8 min.", "r²SCAN relaxation in a fixed cell (8 atoms, 144 k-points, cell with vacuum, 4 steps): 19 s on 4 vCPUs (AMD EPYC).", "r²SCAN relaxation in a fixed cell, 4 runs (cell with vacuum): from 2.6 min (32 atoms, 36 k-points, 6 steps) to 5.3 min (32 atoms, 36 k-points, 5 steps) on 16 vCPUs, summing to 16 min.", "r²SCAN single point, 4 runs (8 atoms): from 7 s (1,620 k-points) to 69 s (1,800 k-points) on 4 vCPUs (AMD EPYC), summing to 2.2 min.", "r²SCAN single point, 6 runs: from 20 s (16 atoms, 900 k-points) to 2.9 min (32 atoms, 72 k-points, cell with vacuum) on 16 vCPUs, summing to 8.3 min.", "Together these used 8.3 vCPU-hours.", "These runs were for 5 cuts of its faces together."]}}